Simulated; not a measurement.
{"formula": "Li2Zn(CO3)2", "space_group": "R-3", "property": "band gap", "method": {"name": "HSE06, without phonons or spin–orbit coupling, but for the values that name the coupling", "program": "dft", "known_error": "In our tests on crystals other than halides to which it gave 4 to 6 eV, HSE06 missed 14 measured band gaps by 0.4 eV on average, nearly always too narrow, and 28 edges of absorption by as much, either way."}, "notes": ["Coordinates of k are in the reciprocal axes of the conventional cell."], "values": {"band_gap_eV": 5.75, "gap_type": "indirect", "valence_top_at": "zone-boundary point k = (0, 0.5, 1)", "conduction_bottom_at": "Γ", "least_direct_gap_eV": 6.6, "least_direct_gap_at": "Γ", "band_gap_with_spin_orbit_eV": 5.75}, "structure": {"cell": {"a": 4.686, "c": 15.776}, "sites": [["Li", "6c", 0, 0, 0.2007], ["Zn", "3a", 0, 0, 0], ["C", "6c", 0, 0, 0.4131], ["O", "18f", 0.0192, 0.2838, 0.5856]], "relaxed_in": "r²SCAN", "starting_structure": "a calculated one, made by putting other elements into a structure from the Materials Project or the Crystallography Open Database and relaxing it with the learned potential PET-OMat"}, "ground_state": {"method": "r²SCAN", "program": "dft", "energy_above_hull_meV_per_atom": 19, "band_gap_eV": 4.38, "magnetic_order": "none"}, "notes_on_the_results": {"notes": ["Spin–orbit coupling doesn't change the gap in r²SCAN on this structure, and so is taken not to change HSE06's."]}, "run_times": {"this_property": ["HSE06 single point (11 atoms, 4×4×4 k-mesh): 11 s on 16 vCPUs (Intel Xeon).", "r²SCAN+SOC single point with band energies (11 atoms, 100 k-points, with a search for the band edges over many further k-points): 6 s on 16 vCPUs (Intel Xeon).", "Together these used 4.5 vCPU-minutes.", "Of these, the runs added for a study of the band edges with spin–orbit coupling (methods run: r²SCAN+SOC) used 96 vCPU-seconds.", "A calculation may also rest on runs that weren't added for it."]}}